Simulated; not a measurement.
{"formula": "Ba3Mg3Ag8", "space_group": "Immm", "property": "optical response and colour of a metal", "method": {"name": "r²SCAN", "program": "dft", "known_error": "In our tests on 21 metals, its reflectance near 633 nm missed the measured one by 4 percentage points in the median, but by 19 to 28 in copper, TiN and AuAl₂, and in an earlier test by 38 in VN."}, "notes": ["The spectrum is that of independent particles, without local fields or spin–orbit coupling. The free electrons' damping isn't calculated, but taken as 0.1 eV. The transitions between bands are smeared by 0.1 eV, and their lifetimes, which would smooth peaks and dips, are left out.", "A reflectance is a flat surface's at normal incidence, and the colour is that of its mirror reflection in daylight. They and ε are means over polarisations. The film is free-standing and has that mean ε, and the sunlight is AM1.5G. The sphere is far smaller than the wavelength, and a value for a range is a mean over photon energy.", "r²SCAN puts the filled d bands of Ag too high, so any transitions from them begin too low, in a true metal by some tenths of an eV.", "The lowest plasmon is taken as the first energy at which ε₁ rises through zero with an ε₂ under 2, or under 5 if that zero is sharp. The strongest peak of energy loss can lie far higher."], "structure": {"cell": {"a": 4.893, "b": 9.975, "c": 14.546}, "sites": [["Ba", "2a", 0, 0, 0], ["Ba", "4i", 0, 0, 0.2908], ["Mg", "2d", 0.5, 0, 0.5], ["Mg", "4h", 0, 0.2007, 0.5], ["Ag", "8l", 0, 0.2861, 0.1285], ["Ag", "8l", 0, 0.3519, 0.3361]], "relaxed_in": "r²SCAN", "starting_structure": "a calculated one from the Alexandria database"}, "values": {"unscreened_plasma_energy_of_free_electrons_eV": 3.68, "least_unscreened_plasma_energy_over_polarisations_eV": 3.14, "polarisation_of_plasmon_and_onset": "along a", "lowest_plasmon_eV": 7.96, "interband_onset_eV": null, "reflectance_percent": {"450 nm": 67, "550 nm": 68, "633 nm": 70, "650 nm": 70}, "permittivity_at_633_nm": {"ε1": -12, "ε2": 12}, "interband_ε2": {"0.5 eV": 79, "0.75 eV": 59, "1 eV": 37, "1.25 eV": 26, "1.5 eV": 19, "2 eV": 12, "3 eV": 4.3, "5 eV": 3.7}, "plasmonic_quality_−ε1/ε2_at_633_nm": 0.96, "colour_CIELAB": {"L*": 86, "a*": 0, "b*": 2, "C*": 2}, "sunlight_absorbed_by_an_opaque_piece_percent": 29, "daylight_through_a_10_nm_film_percent": 36, "width_of_hyperbolic_range_eV": 0.0, "absorption_of_a_small_sphere_in_water_um2_per_um3": {"400 to 700 nm": 30, "700 to 1350 nm": 4.7}, "mean_interband_ε2_from_800_to_2500_nm": 41}, "ground_state": {"method": "r²SCAN", "program": "dft", "energy_above_hull_meV_per_atom": 53, "magnetic_order": "none"}, "notes_on_the_results": {"notes": ["The free electrons' plasma energy is 3.68 eV (4.5 along a, 3.3 along b and 3.1 along c). The plasmon is given for light polarised along a, where the crystal conducts best. That polarisation's ε₁ first rises through zero at 4.44 eV, but with an ε₂ of 3.1 that is too damped to count as a plasmon. With such a loss a zero counts only if its width is under a fifth of its energy, and this one's width is 3.72 eV. The lowest zero that is sharp, or has little loss, is the plasmon at 7.96 eV. By axis, the lowest plasmons are: 7.96 eV (a zero at 4.44 eV is too damped) along a, 7.90 eV (a zero at 4.41 eV is too damped) along b and 7.97 eV (a zero at 4.69 eV is too damped) along c.", "Up to 8 eV, the mean ε₂ of the transitions between bands has a local peak of 3.7 at 5.2 eV. For light polarised along a, the ε₂ of the transitions between bands is already over 1 at 0.3 eV, the lowest energy that is looked at, so no onset is given. A clear window, in which it stays under 1 just above the plasmon, is looked for only where the plasmon lies under 5 eV.", "At 633 nm, depending on the polarisation, it reflects 71% along a, 70% along b and 67% along c, a contrast of 4 points.", "Between 0.5 and 5 eV, a small sphere of it in water absorbs with its most prominent peak at 3.52 eV, where its cross-section for each volume is 118 μm² per μm³ and ε is −2.6 + 2.3i for the polarisation that absorbs most. The sphere's plasmon needs ε₁ near −3.5 and a small ε₂.", "From 4.83 eV to 5.16 eV, ε₁ is negative for one polarisation and positive for another, and that is the widest of several such stretches. But to count as hyperbolic it has to be larger in size than ε₂ in both, and no such range is 0.05 eV wide. Within that stretch it comes nearest at 4.92 eV, where ε is −0.36 + 4.1i along a, −0.13 + 3.9i along b and 0.24 + 3.2i along c."]}, "run_times": {"this_property": ["r²SCAN single point with independent-particle optics (14 atoms, 189 k-points, 220 bands, k·p interpolation between the k-points): 5.8 min on 4 vCPUs (Intel Xeon)."]}}